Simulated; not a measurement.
{"formula": "La2InSn", "space_group": "Amm2", "property": "orbital make-up of the electronic states", "method": {"name": "r²SCAN, with Löwdin's projections of the states", "program": "our DFT code", "known_error": "In our tests on 61 crystals, our DFT code and VASP agreed within 0.05 eV on a centre and 1 point on a share nine times in ten, but another choice of orbitals often changes a share by 10 to 60% of itself, and typically moves a centre by 0.1 eV, or by 0.3 for an early metal's d and 0.7 for a metal's p."}, "notes": ["Our DFT code projects the states on free atoms' orbitals, made orthogonal by Löwdin's method, and our own script averages over energy, so counts and shares are approximate.", "A shell's centre is the mean energy of the middle 80% of its filled states, over all its element's atoms, and its marks are the means around their 10% and 90% points. Its count includes its share of the bonds, so a formally empty shell has one too.", "Energies are from the Fermi level, and states are counted down to −12 eV, or −17 for La 5d, In 5s, In 5p, Sn 5s and Sn 5p. A shell may have gaps between its marks, so its centre is a mean and needn't be a level. Weight in a distant band can pull a mark far out, and the centre too.", "Densities of states are of both spins, and are converged to about 5%, except beside narrow peaks and in dips. Those at the Fermi level are averaged over about 0.1 eV, so beside a steep edge they take in its tail.", "The rest of the states lies in shells that aren't named, such as most elements' outer s, or in no orbital, as between the atoms. Most metals' empty p shells aren't projected on, so their neighbours' counts and shares take in part of that weight.", "The d shell of La is wide enough to take in part of the neighbours' states, so its weight in the filled states and at the Fermi level can be too high.", "The f shell of La is empty in the free atom, so its count is mixed in from other states, and its weight in the filled states and at the Fermi level depends much on the projection.", "These states are calculated without spin–orbit coupling, which would split In 5p and Sn 5p.", "The remaining notes are on the crystal's structure and ground state.", "r²SCAN can give a metal moments that are too large, or that the real one lacks, and can choose the wrong order."], "structure": {"cell": {"a": 4.515, "b": 4.8, "c": 12.073}, "sites": [["La", "2a", 0, 0, 0], ["La", "2b", 0.5, 0, 0.279], ["In", "2a", 0, 0, 0.7191], ["Sn", "2b", 0.5, 0, 0.561]], "relaxed_in": "r²SCAN", "starting_structure": "a calculated one from the Alexandria database"}, "values": {"filled_shells": {"La 5d": {"electrons_per_atom": 2.1, "centre_eV": -1.51, "lower_mark_eV": -5.3, "upper_mark_eV": -0.3}, "La 4f": {"electrons_per_atom": 0.1, "centre_eV": -1.2, "lower_mark_eV": -3.7, "upper_mark_eV": -0.2}, "In 5s": {"electrons_per_atom": 1.2, "centre_eV": -5.34, "lower_mark_eV": -7.9, "upper_mark_eV": -2.9}, "In 5p": {"electrons_per_atom": 2.2, "centre_eV": -1.61, "lower_mark_eV": -5.2, "upper_mark_eV": -0.5}, "Sn 5s": {"electrons_per_atom": 1.3, "centre_eV": -7.25, "lower_mark_eV": -8.2, "upper_mark_eV": -4.5}, "Sn 5p": {"electrons_per_atom": 2.9, "centre_eV": -1.92, "lower_mark_eV": -4.4, "upper_mark_eV": -1.0}}, "states_at_the_fermi_level_per_eV_per_atom": 0.52, "mean_states_per_eV_per_atom_in_ranges_from_the_fermi_level": {"−1.5 to 0 eV": 0.85, "−0.3 to 0 eV": 0.53, "0 to 0.3 eV": 0.64, "0 to 1.5 eV": 0.87}, "shares_at_the_fermi_level_percent": {"La 5d": 73, "In 5p": 11, "Sn 5p": 6, "La 4f": 5, "In 5s": 1, "the rest": 5}, "states_at_the_fermi_level_per_eV_per_atom_of_its_element": {"La 5d": 0.76, "La 4f": 0.049, "In 5s": 0.012, "In 5p": 0.22, "Sn 5s": 0.01, "Sn 5p": 0.12}}, "ground_state": {"method": "r²SCAN", "program": "our DFT code", "energy_above_hull_meV_per_atom": 9, "magnetic_order": "ferromagnetic", "kind_of_order_is_decided_in_this_method": false}, "notes_on_the_results": {"notes": ["Within 1.5 eV of the Fermi level the density of states, per eV and atom and averaged over about 0.1 eV, is highest (2.22) at the upper end of that range. Within 1.5 eV of the Fermi level it is lowest (0.51) at −0.10 eV."]}, "run_times": {"this_property": ["Our DFT code, r²SCAN single point with density of states (4 atoms, 8×8×8 k-mesh, 15×15×15 k-mesh for the density of states, spin-polarised): 58 s on 16 vCPUs (AMD EPYC)."]}}